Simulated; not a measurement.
{"formula": "RbNa6BiO6", "space_group": "R-3m", "property": "Bader charges", "method": {"name": "r²SCAN, with Bader's analysis of the density", "program": "our DFT code", "known_error": "In our tests on over 100 crystals, our DFT code's and VASP's mean charges of an element differed by 0.01 e in the median, and by about 0.3 e at most, in perchlorates, where our DFT code's match a calculation with all the electrons."}, "notes": ["A Bader charge is not an oxidation state: in a salt it's usually smaller, and in an alloy it also counts how the atoms share the space.", "Our own script averages the atoms' charges, and gives any maximum of the density on a bond between two like atoms of a non-metal or metalloid to those atoms.", "The values leave out spin–orbit coupling.", "The remaining notes are on the crystal's structure and ground state.", "The gap in r²SCAN is typically 20 to 30% too narrow, by our tests."], "values": {"mean_charges_e": {"Rb": 0.81, "Na": 0.84, "Bi": 2.46, "O": -1.38}, "mean_basin_volumes_Å3": {"Rb": 27.9, "Na": 8.6, "Bi": 13.6, "O": 18.8}}, "structure": {"cell": {"a": 9.463, "c": 7.956}, "sites": [["Rb", "3a", 0, 0, 0], ["Na", "18g", 0.3387, 0, 0.5], ["Bi", "3b", 0, 0, 0.5], ["O", "18h", 0.1081, 0.8919, 0.6572]], "relaxed_in": "r²SCAN", "starting_structure": "a calculated one, made by putting other elements into a structure from the Materials Project or the Crystallography Open Database and relaxing it with the learned potential PET-OMat"}, "ground_state": {"method": "r²SCAN", "program": "our DFT code", "energy_above_hull_meV_per_atom": 36, "magnetic_order": "none"}, "run_times": {"this_property": ["Our DFT code, r²SCAN single point with Bader charges (14 atoms, 176 k-points): 14 s on 4 vCPUs (Intel Xeon)."]}}